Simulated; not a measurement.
{"formula": "AgF2", "space_group": "Pbca", "property": "lattice thermal conductivity", "of": {"temperature_K": 300}, "method": {"name": "the phonons' Boltzmann equation with three-phonon, four-phonon and isotope scattering but none by spins, and wave-like tunnelling between branches, on forces from r²SCAN", "program": "The DFT code, phono3py 4.13 and FourPhonon 1.3, with our own scripts for the force constants", "known_error": "In our test of r²SCAN near 300 K on 7 crystals with such strongly damped phonons, it was typically a factor of 1.4 from the measured value, and mostly too low. None of those was a metal or a magnet, or held hydrogen."}, "notes": ["The conductivity is a mean over directions, for the perfect lattice as it is at 0 K, whether or not that survives to this temperature.", "The force constants were fitted to the forces in 118 randomly displaced supercells, with Born charges found by perturbation theory with PBEsol+U, on the crystal as relaxed in that, with a U of 5 eV on Ag.", "The forces are those of the antiferromagnetic state that was calculated, at 0 K. Heat that the spins carry is left out, and so is their scattering of phonons. That scattering would lower the lattice's part, above all where the spins are disordered. In our test at 300 K, MnF₂, MnO and MnTe, and NiO and Fe₂O₃ with a U, came out at 0.7 to 1.4 times their measured conductivities, but Cr₂O₃ at 3.4 times.", "The strongest bonds set the cubic forces' share, which says little of a loosely held atom.", "The carriers' medians are weighted by the heat that each mode carries, and that of the free path needn't be the product of the other two. These medians follow whichever modes still carry the heat, so more scattering can raise them.", "The carriers' speed along a direction is only its part that way, and the figures that name no direction are of the mean.", "Branches are counted from the lowest at each wavevector.", "The phonons' mesh has 729 wavevectors, and a listed mode's share of the heat is that of all its equivalent wavevectors together. The modes nearest Γ also stand for the longer waves that the mesh misses, so their shares, and those of the lowest frequencies, depend on the mesh.", "Tunnelling between branches is in the conductivity, and is left out of the shares of the heat and of the medians.", "The grains' walls are taken to scatter every phonon. The values by axis within one grain have the bulk crystal's tunnelling.", "The heat capacity and the diffusivity too are the vibrations' alone.", "Wavevectors q are in the reciprocal axes of the conventional cell.", "The remaining notes are on the crystal's structure and ground state.", "r²SCAN can choose the wrong magnetic order, or give one to a crystal that really has none."], "caution": "Some of these results are doubtful; see the notes after them.", "values": {"conductivity_W_per_m_K": 3.2, "conductivity_by_axis_W_per_m_K": {"a": 3.7, "b": 4.5, "c": 1.3}, "isotopically_pure_conductivity_W_per_m_K": 3.2, "conductivity_in_100_nm_grains_W_per_m_K": 2.8, "conductivity_by_axis_within_one_100_nm_grain_W_per_m_K": {"a": 3.3, "b": 4.0, "c": 1.1}, "frequency_below_which_heat_is_carried_in_100_nm_grains_cm-1": {"50%": 65, "90%": 354}, "percent_of_heat_by_the_lowest_three_branches_in_100_nm_grains": 48, "lattice_thermal_diffusivity_mm2_per_s": 1.2, "isochoric_heat_capacity_MJ_per_m3_K": 2.66, "heat_carriers": {"median_free_path_nm": 7.0, "median_speed_km_per_s": 1.9, "median_lifetime_ps": 3.6, "percent_of_heat_capacity_that_carries_half_the_heat": 4.3}, "heat_carriers_along_the_best_direction": {"median_speed_km_per_s": 1.6, "median_lifetime_ps": 3.2, "percent_of_heat_capacity_that_carries_half_the_heat": 3.3}, "heat_carriers_along_the_worst_direction": {"median_speed_km_per_s": 1.2, "median_lifetime_ps": 5.0, "percent_of_heat_capacity_that_carries_half_the_heat": 0.93}, "frequency_below_which_heat_is_carried_cm-1": {"50%": 59, "90%": 301}, "percent_of_heat_by_frequency_cm-1": {"0 to 50": 39, "50 to 100": 34, "100 to 150": 9, "150 to 200": 2, "200 to 250": 1, "250 to 300": 4, "300 to 350": 1, "350 to 400": 4, "over 400": 5}, "percent_of_heat_by_branch": {"1": 20, "2": 24, "3": 10, "4": 8, "5": 3, "6": 3, "7 to 36": 32}, "modes_that_carry_the_most_heat": [{"branch": 2, "at": "q = (1/9, 1/9, 0)", "equivalent_wavevectors": 4, "frequency_cm-1": 18, "speed_km_per_s": 1.9, "lifetime_ps": 59, "percent_of_heat": 1.7}, {"branch": 2, "at": "q = (1/9, 1/9, 1/9)", "equivalent_wavevectors": 8, "frequency_cm-1": 24, "speed_km_per_s": 2.1, "lifetime_ps": 22, "percent_of_heat": 1.4}, {"branch": 2, "at": "q = (0, 1/9, 0)", "equivalent_wavevectors": 2, "frequency_cm-1": 19, "speed_km_per_s": 2.8, "lifetime_ps": 32, "percent_of_heat": 1.1}, {"branch": 2, "at": "q = (1/9, 2/9, 1/9)", "equivalent_wavevectors": 8, "frequency_cm-1": 35, "speed_km_per_s": 2.6, "lifetime_ps": 14, "percent_of_heat": 1.1}, {"branch": 2, "at": "q = (0, 1/9, 1/9)", "equivalent_wavevectors": 4, "frequency_cm-1": 23, "speed_km_per_s": 2.6, "lifetime_ps": 20, "percent_of_heat": 1.1}, {"branch": 3, "at": "q = (1/9, 0, 0)", "equivalent_wavevectors": 2, "frequency_cm-1": 26, "speed_km_per_s": 3.7, "lifetime_ps": 16, "percent_of_heat": 1.1}, {"branch": 2, "at": "q = (1/9, 0, 0)", "equivalent_wavevectors": 2, "frequency_cm-1": 21, "speed_km_per_s": 2.9, "lifetime_ps": 25, "percent_of_heat": 1.0}, {"branch": 1, "at": "q = (0, 1/9, 1/9)", "equivalent_wavevectors": 4, "frequency_cm-1": 18, "speed_km_per_s": 2.0, "lifetime_ps": 35, "percent_of_heat": 1.0}], "heat_capacity_weighted_anharmonic_linewidth_percent_of_frequency": 4.2, "cubic_forces_at_classical_thermal_displacements_percent_of_harmonic": 25, "four_phonon_percent_of_heat_carrying_phonons_scattering": 14, "tunnelling_percent_of_conductivity": 10}, "structure": {"cell": {"a": 5.145, "b": 5.622, "c": 5.782}, "sites": [["Ag", "4a", 0, 0, 0], ["F", "8c", 0.1872, 0.1978, 0.37]], "relaxed_in": "r²SCAN", "starting_structure": "a measured one from the Crystallography Open Database"}, "ground_state": {"method": "r²SCAN", "program": "dft", "energy_above_hull_meV_per_atom": 0, "magnetic_order": "antiferromagnetic"}, "notes_on_the_results": {"notes": ["The conductivity would be 17% higher without four-phonon scattering, and 5% lower in the relaxation-time approximation.", "Our own correction for the longest sound waves, which phono3py's mesh samples poorly, gives 6% of the conductivity.", "Tunnelling isn't calculated again for the mean values without four-phonon scattering, with one isotope of each element and in grains, but is held at 0.32 W/(m K).", "By the fitted force constants, the lowest optical mode at Γ is 32 cm⁻¹, moving the atoms mostly along b, with 68% of its kinetic energy on Ag and 32% on F; and the lowest mode of the waves that double the cell, at q = (0, 0, 1/2), is 31 cm⁻¹, moving the atoms mostly along b, with 73% of its kinetic energy on Ag and 27% on F. Under 40 cm⁻¹ the fit can be off by tens of cm⁻¹, and can hide a weak instability.", "At 300 K its phonons are strongly damped. Heat then also shifts their frequencies, which is left out, and can change the value by a third or more.", "A separate calculation of its harmonic spectrum, by frozen waves, found no imaginary mode at its own wavevectors.", "The remaining notes are on the crystal's structure and ground state.", "Without a U, the gap in r²SCAN of a compound with moments on an open d shell can be several times too narrow."]}, "run_times": {"this_property": ["Drawing of randomly displaced supercells: 2 s on 4 vCPUs (AMD EPYC).", "r²SCAN single point, 122 runs (spin-polarised): from 12 s (48 atoms, 2×2×2 k-mesh) to 45 s (60 atoms, 9 k-points) on 16 vCPUs, summing to 52 min.", "PBEsol+U single point, 4 runs (12 atoms, spin-polarised): from 8 s to 10 s (both of those: 54 k-points) on 4 vCPUs (AMD EPYC), summing to 34 s.", "PBEsol+U search for the lowest filling of the orbitals, 2 runs (12 atoms, 3×3×3 k-mesh, spin-polarised, light settings): 4 to 9 s each on 4 vCPUs (AMD EPYC).", "PBEsol+U relaxation (12 atoms, 54 k-points, spin-polarised, 7 steps): 22 s on 4 vCPUs (AMD EPYC).", "PBEsol+U relaxation (12 atoms, 240 k-points, spin-polarised, 2 steps): 11 s on 16 vCPUs (AMD EPYC).", "PBEsol+U single point with band energies, 3 runs (12 atoms, 240 k-points, spin-polarised): from 11 s (bands at 81 k-points) to 13 s (bands at 132 k-points) on 16 vCPUs, summing to 36 s.", "PBEsol+U DFPT permittivity and Born charges with their ground state (12 atoms, 128 k-points, 128-point k-mesh for the field's response in a reduced basis, spin-polarised): 2.8 min on 16 vCPUs (AMD EPYC).", "phono3py and FourPhonon, phonon Boltzmann transport with three-phonon scattering and randomly sampled four-phonon processes, after a fit of force constants to given forces (12 atoms, 729 three-phonon q-points): 3.9 min on 16 vCPUs (AMD EPYC).", "Together these used 16 vCPU-hours."]}}